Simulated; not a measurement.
{"series": "Guests making the same hops into vacancies of amorphous Ru₇₀Ta₃₀: hop 4, between sites of Ru", "what_changes": "the guest", "about": "These values are gathered from the members' own records, and the series may have further members that aren't given here. A pair of members is compared in the methods that have both. The methods disagree on it if two put it in opposite orders, each by more than any stated margin, and it's otherwise too close to tell if one is within that margin. Signs are counted likewise. A percentage is null where the mean size is within the margin. Agreement between methods doesn't show that they're right.", "quantities": [{"quantity": "the energy of putting the guest on that site, against both elements, in eV", "methods_and_checks": ["Plane-wave PAW DFT, on paths that a learned potential proposed, in cells of 100 to 120 atoms that learned potentials quenched. The other methods are single points on them, and PBEsol's and RPBE's are scaled to their own volumes. This missed its check. In 14 cases in glasses of metals alone, changes between guests in the main method's mean activation over the host's own atom were set against those in measured activation energies of diffusion (Hahn et al., 1987; Dörner and Mehrer, 1991; Sharma et al., 1994; Faupel et al., 2003). They were off by a mean of 0.28 eV, or 99% of their measured size, and 3 of the 6 over 0.3 eV had the right sign. No barrier, binding, substitution energy or vacancy's energy was checked by itself. Sites differ, and one guest's barriers in one host scatter by a median 60% of their mean."], "members": [{"member": "Li", "r²SCAN": 0.36, "PBEsol": 0.36, "RPBE": 0.36}, {"member": "Be", "r²SCAN": -0.73, "PBEsol": -0.72, "RPBE": -0.68}, {"member": "B", "r²SCAN": -0.46, "PBEsol": -0.54, "RPBE": -0.43}, {"member": "Na", "r²SCAN": 2.65, "PBEsol": 2.78, "RPBE": 2.69}, {"member": "Mg", "r²SCAN": 0.85, "PBEsol": 0.94, "RPBE": 0.88}, {"member": "Al", "r²SCAN": -0.89, "PBEsol": -0.77, "RPBE": -0.77}, {"member": "Si", "r²SCAN": -1.4, "PBEsol": -1.5, "RPBE": -1.28}, {"member": "P", "r²SCAN": -1.53, "PBEsol": -1.68, "RPBE": -1.34}, {"member": "K", "r²SCAN": 5.15, "PBEsol": 5.01, "RPBE": 5.23}, {"member": "Ti", "r²SCAN": -0.46, "PBEsol": -0.42, "RPBE": -0.36}, {"member": "V", "r²SCAN": -0.33, "PBEsol": -0.3, "RPBE": -0.27}, {"member": "Cr"}, {"member": "Mn"}, {"member": "Fe"}, {"member": "Co"}, {"member": "Ni"}, {"member": "Cu", "r²SCAN": 0.07, "PBEsol": 0.05, "RPBE": 0.13}, {"member": "Zn", "r²SCAN": -0.08, "PBEsol": -0.04, "RPBE": 0.07}, {"member": "Ga", "r²SCAN": -0.57, "PBEsol": -0.55, "RPBE": -0.39}, {"member": "Ge", "r²SCAN": -0.5, "PBEsol": -0.63, "RPBE": -0.4}, {"member": "Y", "note": "With no vacancy beside it, the guest slid 1.1 Å off the site.", "r²SCAN": 0.48, "PBEsol": 0.36, "RPBE": 0.43}, {"member": "Zr", "r²SCAN": 0.71, "PBEsol": 0.71, "RPBE": 0.68}, {"member": "Mo", "r²SCAN": 0.53, "PBEsol": 0.48, "RPBE": 0.46}, {"member": "Rh", "r²SCAN": -0.34, "PBEsol": -0.35, "RPBE": -0.32}, {"member": "Pd", "r²SCAN": 0.07, "PBEsol": -0.04, "RPBE": 0.06}, {"member": "Ag", "r²SCAN": 1.48, "PBEsol": 1.34, "RPBE": 1.46}, {"member": "In", "r²SCAN": 0.84, "PBEsol": 0.89, "RPBE": 1.02}, {"member": "Sn", "r²SCAN": 0.59, "PBEsol": 0.59, "RPBE": 0.68}, {"member": "Sb", "r²SCAN": 0.85, "PBEsol": 0.79, "RPBE": 0.92}, {"member": "La", "note": "With no vacancy beside it, the guest slid 1.1 Å off the site.", "r²SCAN": 1.86, "PBEsol": 1.57, "RPBE": 1.65}, {"member": "Hf", "r²SCAN": 0.48, "PBEsol": 0.53, "RPBE": 0.53}, {"member": "Ta", "r²SCAN": 0.32, "PBEsol": 0.36, "RPBE": 0.32}, {"member": "W", "r²SCAN": 0.69, "PBEsol": 0.63, "RPBE": 0.6}, {"member": "Re", "r²SCAN": 0.31, "PBEsol": 0.32, "RPBE": 0.29}, {"member": "Ir", "r²SCAN": -0.46, "PBEsol": -0.41, "RPBE": -0.43}, {"member": "Pt", "r²SCAN": -0.54, "PBEsol": -0.52, "RPBE": -0.49}, {"member": "Au", "r²SCAN": 0.7, "PBEsol": 0.61, "RPBE": 0.7}, {"member": "Bi", "r²SCAN": 2.16, "PBEsol": 1.99, "RPBE": 2.13}]}, {"quantity": "the guest's binding to the vacancy, positive where they attract, in eV", "methods_and_checks": ["Plane-wave PAW DFT, on paths that a learned potential proposed, in cells of 100 to 120 atoms that learned potentials quenched. The other methods are single points on them, and PBEsol's and RPBE's are scaled to their own volumes. This missed its check. In 14 cases in glasses of metals alone, changes between guests in the main method's mean activation over the host's own atom were set against those in measured activation energies of diffusion (Hahn et al., 1987; Dörner and Mehrer, 1991; Sharma et al., 1994; Faupel et al., 2003). They were off by a mean of 0.28 eV, or 99% of their measured size, and 3 of the 6 over 0.3 eV had the right sign. No barrier, binding, substitution energy or vacancy's energy was checked by itself. Sites differ, and one guest's barriers in one host scatter by a median 60% of their mean."], "members": [{"member": "Li", "r²SCAN": 0.02, "PBEsol": 0.08, "RPBE": 0.04}, {"member": "Be", "r²SCAN": 0.02, "PBEsol": 0.05, "RPBE": 0.03}, {"member": "B", "note": "Its record lists a doubt.", "r²SCAN": 0.7, "PBEsol": 0.79, "RPBE": 0.67}, {"member": "Na", "note": "The guest's places with and without the vacancy are 3.4 Å apart, so the difference between two sites would count as binding."}, {"member": "Mg", "note": "The guest's places with and without the vacancy are 2.7 Å apart, so the difference between two sites would count as binding."}, {"member": "Al", "r²SCAN": 0.21, "PBEsol": 0.28, "RPBE": 0.23}, {"member": "Si", "r²SCAN": 0.27, "PBEsol": 0.29, "RPBE": 0.27}, {"member": "P", "r²SCAN": 0.39, "PBEsol": 0.37, "RPBE": 0.36}, {"member": "K", "note": "The guest's places with and without the vacancy are 3.7 Å apart, so the difference between two sites would count as binding."}, {"member": "Ti", "note": "The pair falls from its start with hardly any barrier, so that is no resting place."}, {"member": "V", "r²SCAN": 0.33, "PBEsol": 0.31, "RPBE": 0.3}, {"member": "Cr"}, {"member": "Mn"}, {"member": "Fe"}, {"member": "Co"}, {"member": "Ni"}, {"member": "Cu", "r²SCAN": -0.02, "PBEsol": 0.04, "RPBE": 0.02}, {"member": "Zn", "r²SCAN": 0.15, "PBEsol": 0.2, "RPBE": 0.18}, {"member": "Ga", "r²SCAN": 0.29, "PBEsol": 0.33, "RPBE": 0.3}, {"member": "Ge", "r²SCAN": 0.41, "PBEsol": 0.44, "RPBE": 0.41}, {"member": "Y", "note": "The guest's places with and without the vacancy are 2.3 Å apart, so the difference between two sites would count as binding."}, {"member": "Zr", "note": "The guest's places with and without the vacancy are 2.0 Å apart, so the difference between two sites would count as binding."}, {"member": "Mo", "r²SCAN": 0.3, "PBEsol": 0.27, "RPBE": 0.26}, {"member": "Rh", "r²SCAN": -0.08, "PBEsol": -0.04, "RPBE": -0.05}, {"member": "Pd", "r²SCAN": 0.01, "PBEsol": 0.06, "RPBE": 0.04}, {"member": "Ag", "r²SCAN": 0.16, "PBEsol": 0.2, "RPBE": 0.18}, {"member": "In", "note": "The guest's places with and without the vacancy are 2.8 Å apart, so the difference between two sites would count as binding."}, {"member": "Sn", "note": "The guest's places with and without the vacancy are 2.7 Å apart, so the difference between two sites would count as binding."}, {"member": "Sb", "note": "The guest's places with and without the vacancy are 2.5 Å apart, so the difference between two sites would count as binding."}, {"member": "La", "note": "The guest's places with and without the vacancy are 2.2 Å apart, so the difference between two sites would count as binding."}, {"member": "Hf", "note": "The guest's places with and without the vacancy are 2.0 Å apart, so the difference between two sites would count as binding."}, {"member": "Ta", "note": "The pair falls from its start with hardly any barrier, so that is no resting place."}, {"member": "W", "r²SCAN": 0.32, "PBEsol": 0.3, "RPBE": 0.28}, {"member": "Re", "r²SCAN": 0.2, "PBEsol": 0.18, "RPBE": 0.17}, {"member": "Ir", "r²SCAN": -0.05, "PBEsol": -0.03, "RPBE": -0.04}, {"member": "Pt", "r²SCAN": 0.02, "PBEsol": 0.06, "RPBE": 0.04}, {"member": "Au", "r²SCAN": 0.17, "PBEsol": 0.2, "RPBE": 0.18}, {"member": "Bi", "note": "The guest's places with and without the vacancy are 2.8 Å apart, so the difference between two sites would count as binding."}]}, {"quantity": "the hop's barrier, in eV", "methods_and_checks": ["Plane-wave PAW DFT, on paths that a learned potential proposed, in cells of 100 to 120 atoms that learned potentials quenched. The other methods are single points on them, and PBEsol's and RPBE's are scaled to their own volumes. This missed its check. In 14 cases in glasses of metals alone, changes between guests in the main method's mean activation over the host's own atom were set against those in measured activation energies of diffusion (Hahn et al., 1987; Dörner and Mehrer, 1991; Sharma et al., 1994; Faupel et al., 2003). They were off by a mean of 0.28 eV, or 99% of their measured size, and 3 of the 6 over 0.3 eV had the right sign. No barrier, binding, substitution energy or vacancy's energy was checked by itself. Sites differ, and one guest's barriers in one host scatter by a median 60% of their mean."], "members": [{"member": "Li", "r²SCAN": 0.09, "PBEsol": 0.08, "RPBE": 0.07}, {"member": "Be", "r²SCAN": 0.21, "PBEsol": 0.19, "RPBE": 0.18}, {"member": "B", "note": "Its record lists a doubt.", "r²SCAN": 0.85, "PBEsol": 0.88, "RPBE": 0.86}, {"member": "Na", "note": "From both sites the guest relaxed to within 1 Å of one place, so it makes no hop between them."}, {"member": "Mg", "note": "From both sites the guest relaxed to within 1 Å of one place, so it makes no hop between them."}, {"member": "Al", "r²SCAN": 0.05, "PBEsol": 0.0, "RPBE": 0.02}, {"member": "Si", "r²SCAN": 0.15, "PBEsol": 0.09, "RPBE": 0.11}, {"member": "P", "r²SCAN": 0.16, "PBEsol": 0.17, "RPBE": 0.15}, {"member": "K", "note": "From both sites the guest relaxed to within 1 Å of one place, so it makes no hop between them."}, {"member": "Ti", "note": "The guest hardly rests at its start, as its path rises by under 0.05 eV, on the band or in the single points."}, {"member": "V", "r²SCAN": 0.11, "PBEsol": 0.09, "RPBE": 0.09}, {"member": "Cr"}, {"member": "Mn"}, {"member": "Fe"}, {"member": "Co"}, {"member": "Ni"}, {"member": "Cu", "r²SCAN": 0.29, "PBEsol": 0.25, "RPBE": 0.23}, {"member": "Zn", "r²SCAN": 0.14, "PBEsol": 0.09, "RPBE": 0.08}, {"member": "Ga", "r²SCAN": 0.07, "PBEsol": 0.02, "RPBE": 0.02}, {"member": "Ge", "r²SCAN": 0.05, "PBEsol": 0.01, "RPBE": 0.01}, {"member": "Y", "note": "From both sites the guest relaxed to within 1 Å of one place, so it makes no hop between them."}, {"member": "Zr", "note": "From both sites the guest relaxed to within 1 Å of one place, so it makes no hop between them."}, {"member": "Mo", "r²SCAN": 0.1, "PBEsol": 0.05, "RPBE": 0.08}, {"member": "Ru", "r²SCAN": 0.39, "PBEsol": 0.33, "RPBE": 0.33}, {"member": "Rh", "r²SCAN": 0.29, "PBEsol": 0.24, "RPBE": 0.24}, {"member": "Pd", "r²SCAN": 0.22, "PBEsol": 0.17, "RPBE": 0.17}, {"member": "Ag", "r²SCAN": 0.09, "PBEsol": 0.04, "RPBE": 0.04}, {"member": "In", "note": "From both sites the guest relaxed to within 1 Å of one place, so it makes no hop between them."}, {"member": "Sn", "note": "From both sites the guest relaxed to within 1 Å of one place, so it makes no hop between them."}, {"member": "Sb", "note": "From both sites the guest relaxed to within 1 Å of one place, so it makes no hop between them."}, {"member": "La", "note": "The guest hardly rests at its start, as its path rises by under 0.05 eV, on the band or in the single points."}, {"member": "Hf", "note": "From both sites the guest relaxed to within 1 Å of one place, so it makes no hop between them."}, {"member": "Ta", "note": "The guest hardly rests at its start, as its path rises by under 0.05 eV, on the band or in the single points."}, {"member": "W", "r²SCAN": 0.07, "PBEsol": 0.01, "RPBE": 0.05}, {"member": "Re", "r²SCAN": 0.31, "PBEsol": 0.25, "RPBE": 0.27}, {"member": "Ir", "r²SCAN": 0.3, "PBEsol": 0.23, "RPBE": 0.26}, {"member": "Pt", "r²SCAN": 0.21, "PBEsol": 0.16, "RPBE": 0.17}, {"member": "Au", "r²SCAN": 0.11, "PBEsol": 0.06, "RPBE": 0.06}, {"member": "Bi", "note": "From both sites the guest relaxed to within 1 Å of one place, so it makes no hop between them."}]}, {"quantity": "the energy of forming the vacancy beside the guest and making the hop, over that for the host's own atom, in eV", "methods_and_checks": ["Plane-wave PAW DFT, on paths that a learned potential proposed, in cells of 100 to 120 atoms that learned potentials quenched. The other methods are single points on them, and PBEsol's and RPBE's are scaled to their own volumes. This missed its check. In 14 cases in glasses of metals alone, changes between guests in the main method's mean activation over the host's own atom were set against those in measured activation energies of diffusion (Hahn et al., 1987; Dörner and Mehrer, 1991; Sharma et al., 1994; Faupel et al., 2003). They were off by a mean of 0.28 eV, or 99% of their measured size, and 3 of the 6 over 0.3 eV had the right sign. No barrier, binding, substitution energy or vacancy's energy was checked by itself. Sites differ, and one guest's barriers in one host scatter by a median 60% of their mean."], "members": [{"member": "Li", "r²SCAN": -0.32, "PBEsol": -0.32, "RPBE": -0.31}, {"member": "Be", "r²SCAN": -0.2, "PBEsol": -0.19, "RPBE": -0.18}, {"member": "B", "note": "Its record lists a doubt.", "r²SCAN": -0.24, "PBEsol": -0.23, "RPBE": -0.15}, {"member": "Na", "note": "From both sites the guest relaxed to within 1 Å of one place, so it makes no hop between them."}, {"member": "Mg", "note": "From both sites the guest relaxed to within 1 Å of one place, so it makes no hop between them."}, {"member": "Al", "r²SCAN": -0.55, "PBEsol": -0.6, "RPBE": -0.54}, {"member": "Si", "r²SCAN": -0.51, "PBEsol": -0.53, "RPBE": -0.49}, {"member": "P", "r²SCAN": -0.63, "PBEsol": -0.53, "RPBE": -0.54}, {"member": "K", "note": "From both sites the guest relaxed to within 1 Å of one place, so it makes no hop between them."}, {"member": "Ti", "note": "The guest hardly rests at its start, as its path rises by under 0.05 eV, on the band or in the single points."}, {"member": "V", "r²SCAN": -0.61, "PBEsol": -0.55, "RPBE": -0.55}, {"member": "Cr"}, {"member": "Mn"}, {"member": "Fe"}, {"member": "Co"}, {"member": "Ni"}, {"member": "Cu", "r²SCAN": -0.08, "PBEsol": -0.12, "RPBE": -0.13}, {"member": "Zn", "r²SCAN": -0.41, "PBEsol": -0.44, "RPBE": -0.44}, {"member": "Ga", "r²SCAN": -0.62, "PBEsol": -0.64, "RPBE": -0.62}, {"member": "Ge", "r²SCAN": -0.76, "PBEsol": -0.76, "RPBE": -0.73}, {"member": "Y", "note": "From both sites the guest relaxed to within 1 Å of one place, so it makes no hop between them."}, {"member": "Zr", "note": "From both sites the guest relaxed to within 1 Å of one place, so it makes no hop between them."}, {"member": "Mo", "r²SCAN": -0.59, "PBEsol": -0.55, "RPBE": -0.52}, {"member": "Rh", "r²SCAN": -0.02, "PBEsol": -0.04, "RPBE": -0.04}, {"member": "Pd", "r²SCAN": -0.18, "PBEsol": -0.21, "RPBE": -0.2}, {"member": "Ag", "r²SCAN": -0.47, "PBEsol": -0.49, "RPBE": -0.48}, {"member": "In", "note": "From both sites the guest relaxed to within 1 Å of one place, so it makes no hop between them."}, {"member": "Sn", "note": "From both sites the guest relaxed to within 1 Å of one place, so it makes no hop between them."}, {"member": "Sb", "note": "From both sites the guest relaxed to within 1 Å of one place, so it makes no hop between them."}, {"member": "La", "note": "The guest hardly rests at its start, as its path rises by under 0.05 eV, on the band or in the single points."}, {"member": "Hf", "note": "From both sites the guest relaxed to within 1 Å of one place, so it makes no hop between them."}, {"member": "Ta", "note": "The guest hardly rests at its start, as its path rises by under 0.05 eV, on the band or in the single points."}, {"member": "W", "r²SCAN": -0.64, "PBEsol": -0.61, "RPBE": -0.56}, {"member": "Re", "r²SCAN": -0.28, "PBEsol": -0.26, "RPBE": -0.24}, {"member": "Ir", "r²SCAN": -0.04, "PBEsol": -0.06, "RPBE": -0.04}, {"member": "Pt", "r²SCAN": -0.2, "PBEsol": -0.23, "RPBE": -0.2}, {"member": "Au", "r²SCAN": -0.45, "PBEsol": -0.47, "RPBE": -0.46}, {"member": "Bi", "note": "From both sites the guest relaxed to within 1 Å of one place, so it makes no hop between them."}]}]}